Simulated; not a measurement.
{"formula": "NaIO4", "space_group": "I4_1/a", "property": "relaxed structure and ground state", "method": {"name": "PBE", "program": "dft", "in_general": "The crystal is relaxed with density functional theory in a plane-wave PAW code, using PBE, a GGA functional, with spin. DFT starts from a learned potential's guess (PET-MAD or PET-OMat) where that lies near the starting structure, and from the starting structure too where the guess goes far. A few collinear magnetic orders are tried wherever a moment survives, and the relaxation keeps the starting symmetry unless such an order lowers it. All this is at 0 K, for perfectly ordered crystals, without zero-point energy, spin–orbit coupling, a Hubbard U or long-range dispersion forces."}, "values": {"volume_Å3_per_atom": 15.13, "density_g_per_cm3": 3.91, "formation_energy_eV_per_atom": -0.598, "band_gap_eV": 1.93, "least_direct_gap_eV": 1.97, "magnetic_order": "none"}, "structure": {"origin_choice": 2, "cell": {"a": 5.441, "c": 12.265}, "sites": [["Na", "4a", 0, 0.25, 0.125], ["I", "4b", 0, 0.25, 0.625], ["O", "16f", 0.148, 0.0149, 0.7048]], "relaxed_in": "PBE", "starting_structure": "a measured one from the Crystallography Open Database", "before_relaxation": {"space_group": "I4_1/a", "origin_choice": 2, "cell": {"a": 5.337, "c": 11.947}, "sites": [["Na", "4a", 0, 0.25, 0.125], ["I", "4b", 0, 0.25, 0.625], ["O", "16f", 0.1501, 0.0159, 0.7056]]}}, "measured": ["Measured at an unlisted temperature: a = 5.337 Å and c = 11.947 Å (Kálmán and Cruickshank, Acta Crystallographica B 26, 1782, 1970; COD 2106357). The relaxed volume is 6.7% larger. In the measured cell, the relaxed fractional coordinates put every atom within 0.02 Å of its measured place."], "notes_on_the_results": {"notes": ["Relaxed NaIO₄: space group I4_1/a, 12 atoms in the primitive cell, 15.13 Å³ per atom, 3.91 g/cm³", "Neighbours: Na has 8 O (4 at 2.59 and 4 at 2.66 Å) [NaO₈ triangular dodecahedron]. I has 4 O at 1.80 Å [IO₄ tetrahedron, angles 107 to 114°]. O has 1 I at 1.80 Å and 2 Na at 2.59 and 2.66 Å.", "Formation energy: −0.598 eV per atom, from bcc Na (space group Im-3m), solid I₂ (space group Cmce) and O₂ molecules.", "Magnetism: no moments survive from a start with parallel spins.", "Band gap (PBE): 1.93 eV, indirect, from a point near k = (0.12, 0.24, 0) to Γ. The least direct gap is 1.97 eV, at Γ. Here k is in the reciprocal axes of the conventional cell."]}, "run_times": {"this_calculation": ["PBE single point, 2 runs (12 atoms): 3 s (200 k-points) and 4 s (75 k-points, spin-polarised) on 4 vCPUs (AMD EPYC).", "PBE relaxation (12 atoms, 75 k-points, 9 steps): 14 s on 4 vCPUs (AMD EPYC).", "PBE single point with band energies, 2 runs (12 atoms, 75 k-points): 3 s (bands at 13 k-points) and 5 s (bands at 50 k-points) on 4 vCPUs (AMD EPYC).", "Together these used 1.9 vCPU-minutes."]}}